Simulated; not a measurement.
{"formula": "Cu2CdGeTe2Se2", "space_group": "Fmm2", "property": "band gap", "method": {"name": "HSE06, without phonons or spin–orbit coupling, but for the values that name the coupling", "program": "dft", "known_error": "In our tests on 80 compounds of Cu or Ag, HSE06 missed the measured gap by 0.35 eV on average, and was usually too narrow."}, "notes": ["The change that spin–orbit coupling makes to the gap is from HSE06 made self-consistent with it.", "Coordinates of k are in the reciprocal axes of the conventional cell.", "The remaining notes are on the crystal's structure and ground state.", "r²SCAN+rVV10 puts Cu's and Ag's filled d levels too high, so such a compound's gap is typically 0.6 to 1.1 eV too narrow, and can close."], "values": {"band_gap_eV": 0.61, "gap_type": "indirect, but nearly direct", "valence_top_at": "Γ", "conduction_bottom_at": "zone-boundary point k = (1, 0, 0)", "least_direct_gap_eV": 0.62, "least_direct_gap_at": "Γ", "band_gap_with_spin_orbit_eV": 0.5, "gap_type_with_spin_orbit": "direct, or nearly so", "least_direct_gap_with_spin_orbit_eV": 0.5}, "structure": {"cell": {"a": 8.407, "b": 8.452, "c": 11.439}, "sites": [["Cu", "8b", 0.25, 0.25, 0], ["Cd", "4a", 0, 0, 0.2255], ["Ge", "4a", 0, 0, 0.732], ["Te", "8c", 0, 0.2381, 0.8752], ["Se", "8d", 0.2285, 0, 0.6016]], "relaxed_in": "r²SCAN+rVV10", "starting_structure": "a calculated one from the Open Quantum Materials Database"}, "ground_state": {"method": "r²SCAN+rVV10", "program": "dft", "energy_above_hull_meV_per_atom": 30, "band_gap_eV": 0.0, "band_gap_with_spin_orbit_eV": 0.0, "magnetic_order": "none"}, "notes_on_the_results": {"notes": ["The structure was relaxed as a metal's, since r²SCAN+rVV10 leaves it no gap."]}, "run_times": {"this_property": ["HSE06 single point with band energies, 2 runs (8 atoms, 75 k-points): 41 s (bands at 4 k-points) and 49 s (bands at 2 k-points) on 16 vCPUs (AMD EPYC).", "HSE06 single point (8 atoms, 75 k-points): 46 s on 16 vCPUs (AMD EPYC).", "HSE06+SOC single point with band energies, 2 runs (8 atoms, 75 k-points): 3.3 min (bands at 1 k-point) and 3.6 min (bands at 4 k-points) on 32 vCPUs (AMD EPYC).", "Together these used 4.3 vCPU-hours."]}}